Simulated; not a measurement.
{"title": "Br₂ splitting its Br–Br bond, from starts over GaBr₂ and Sb, on bare GaSb(110) (after 2 Br₂)", "sort": "a cation's further halogenation", "process": "chemical etching, by neutral molecules or atoms in a vacuum, with no ions, light or solvent", "equation": "*GaBr₂ + Br₂(g) → *GaBr₂–Br + Br (on 1 Sb), where Br65 is shared with Ga51", "notation": "A star marks an atom that is bound to the rest of the solid, a dot a dangling bond, and (g) one molecule or atom in the gas. A cation is written with every halogen that touches it, shared ones included, and without its other anions, so that isn't its valence.", "surface": "bare GaSb(110). The surface had already been through *Ga + *Sb + Br₂(g) → *Ga–Br + *Sb–Br. Then came *GaBr + *Sb + Br₂(g) → *GaBr–Br + *Sb–Br. Each earlier step gave the lowest such product that a search found, whatever its barrier.", "molecules": ["Br₂, bromine"], "series": [{"series": "A molecule parts over two of the surface's atoms (the etchant: Br₂; the proton's relay: none; the surface: bare GaSb(110); the atoms to which its halves are drawn: Ga and Sb; the earlier steps' gas: Br₂)", "what_changes": "the number of earlier steps on that atom", "here": "2"}, {"series": "A molecule parts over two of the surface's atoms (the etchant: X₂; the proton's relay: none; the surface: bare GaSb(110); the earlier steps: 2 × X₂ on one Ga; the atoms to which its halves are drawn: Ga and Sb)", "what_changes": "the halogen X", "here": "Br"}], "method": {"slab": "The slab was cut from the bulk crystal, with 5 atomic layers and a bare, relaxed back. The lowest 2 are held. For this record DFT relaxed all but the 24 held atoms of the slab's 64 (Ga₃₀Sb₃₀Br₄), in a periodic cell of 12.95 by 12.21 Å at 90° (1.58 nm²) that is 27.5 Å high. The cell's sides and the held atoms' places were set beforehand, with our DFT code, another plane-wave PAW code.", "dft": "Plane-wave PAW DFT in VASP 6.6.1, with a cutoff of 500 eV, a 2×2 mesh of k-points shifted from Γ by 0.5 and 0.5 of a step, Gaussian smearing of 0.01 eV and a dipole correction. Each gas is one molecule in a box, at the same cutoff. The PAW datasets are VASP's Br_GW, Ga_d and Sb_GW, whose projectors are applied in real space on slabs. Structures were converged on r²SCAN+rVV10's own forces, to 0.045 eV/Å unless a doubt says otherwise, by our optimiser, in which a learned potential only chooses the next point. Each energy is then a single point from a fresh start, with its total moment held at a whole number. Where a closed shell on a slab had orbitals that polarise easily, or a narrow gap, a start with opposed moments was tried too, and a triplet if that won, if the gap was narrow or, in r²SCAN+rVV10, if one atom had filled and empty levels close together. A molecule with a small gap was tried at other total moments. Other methods began from r²SCAN+rVV10's moments, and on a slab kept an open shell's total. The lowest state is given, and that search can miss a lower one. The values in HSE06-D3(BJ), rev-vdW-DF2 and RPBE are such single points on r²SCAN+rVV10's structures, and not those methods' own minima or saddles. RPBE has no dispersion term, so can put a state that dispersion binds, as it does a large adsorbed molecule, far too high. Short launches in RPBE start each run, seed its spins, and print the charges of r²SCAN+rVV10's orbitals, which they then hold still. Their energies and forces, of which VASP can warn, aren't used. HSE06's exact exchange is on VASP's coarser grid (PRECFOCK = Fast), which by an estimate puts about 1% of such cases off by 0.02 to 0.05 eV, or over 10% of a small value.", "search": "Paths were searched with the potential PET-MAD (PET-MAD-S 1.6, learned from r²SCAN without spin), with D3(BJ) added. From 3 choices of reacting atoms it relaxed 105 poses with the bonds half made, tried to climb from 11 of them to saddles, and drove the bonds from 26 other starts, and found 6 paths, repeats included. 3 of the lowest paths were then tried in DFT. The record gives one that runs downhill from the gas if there is one, and otherwise the lowest, preferring those without side reactions. Each saddle has a negative curvature in DFT, and was followed down on both sides. A lower path, or another reaction altogether, may exist. Any barrier between the gas and the path's start wasn't searched for in DFT. Beside those counts, a second search from 27 new starts, with another learned potential, offered DFT one further path. The path that is given came from it.", "zero_point_terms": "They are harmonic, from the vibrations of 11 atoms at and around the reacting bonds, with all the others held. DFT's are from central differences of 0.03 Å, which soften the turning of an X–H, so that a free H₂'s or HF's reads up to about 200i cm⁻¹. "}, "known_errors": ["This sort of step hasn't been checked against measurements. Where 17 saddles from the same search were set against experiments, mostly for small molecules on silicon and metals, r²SCAN+rVV10's energy from the gas was off by 0.38 eV on average (70% of their mean size), and too low in 16. These checks, and any counts of repeated searches, are from calculations in our DFT code, another code. The quickest 26 of 28 steps that were searched afresh in both codes had the same sort of outcome, though in one a search found only a part of the path. Their r²SCAN+rVV10 barriers and other energies differed by a mean 0.018 eV (under 2%), and by at most 0.05 eV but for two reaction energies (0.13 and 0.28 eV), whose searches probably found different products. The other 2 weren't compared.", "In a random 44 steps with a whole barrier, a harder search from another seed moved that by a mean 0.04 eV (3%), and lowered no highest saddle by over 0.05 eV, but in two it found only a barrier 0.3 or 0.5 eV (5 or 48%) higher. Of eight with a partial or stray path, it lowered one by 1.05 eV (75% of those barriers' mean). Of 11 with no barrier, it gave a saddle in one. ", "Energies are electronic ones, extrapolated to no smearing, with no zero-point, thermal or entropy terms and no spin–orbit coupling. They hold for this slab and coverage, and the slab's size wasn't varied for this case.", "A surface that earlier steps prepared may not be in its lowest form. "], "doubts": ["In this step both of the molecule's halves form new bonds. A step in which one atom is taken and the rest escapes as a radical wasn't searched, and may be easier.", "Some of these results are doubtful; see the notes after them."], "reacting_bonds": {"mechanism_searched": "The molecule's Br goes to Ga. Its other Br is drawn towards Sb, but may end elsewhere.", "site_and_mechanism": "over two atoms that aren't bonded", "bonds_to_form": ["Ga49–Br65"], "bonds_to_break": ["Br65–Br66"], "pairs_that_the_search_drew_together": ["Sb56–Br66"]}, "outcome": "One saddle was found on the path.", "values": [{"quantity": "barrier, for a later part of the step", "definition": "The energy of the saddle less that of the path's start.", "eV": {"r²SCAN+rVV10": 0.27, "HSE06-D3(BJ)": 0.29, "rev-vdW-DF2": 0.21, "RPBE": 0.24}, "agreement": "The slab's 3 methods with dispersion span 0.08 eV, or 30% of r²SCAN+rVV10's value.", "zero_point_term_to_add_eV": {"r²SCAN+rVV10": -0.01}}, {"quantity": "saddle's energy from the gas, for a later part of the step", "definition": "The energy of the saddle less that of the reactants apart. It's negative where the saddle lies below the gas's level.", "eV": {"r²SCAN+rVV10": -2.99, "HSE06-D3(BJ)": -3.08, "rev-vdW-DF2": -2.89, "RPBE": -2.12}, "agreement": "The slab's 3 methods with dispersion agree on the sign, and span 0.19 eV, or 6% of r²SCAN+rVV10's value. RPBE, without dispersion, has the same sign as r²SCAN+rVV10.", "zero_point_term_to_add_eV": {"r²SCAN+rVV10": 0.0}}, {"quantity": "reverse barrier, for a part of the step", "definition": "The energy of the saddle less that of the path's end.", "eV": {"r²SCAN+rVV10": 0.21, "HSE06-D3(BJ)": 0.16, "rev-vdW-DF2": 0.18, "RPBE": 0.2}, "agreement": "The slab's 3 methods with dispersion span 0.05 eV, or 24% of r²SCAN+rVV10's value.", "zero_point_term_to_add_eV": {"r²SCAN+rVV10": 0.0}}, {"quantity": "adsorption energy", "definition": "The energy of the adsorbed complex less that of the reactants apart. It's negative where the gas binds, before it reacts. Only places near the reacting sites were searched.", "eV": {"r²SCAN+rVV10": -0.22, "HSE06-D3(BJ)": -0.25, "rev-vdW-DF2": -0.24, "RPBE": -0.01}, "agreement": "The slab's 3 methods with dispersion agree on the sign, and span 0.03 eV, or 14% of r²SCAN+rVV10's value.", "zero_point_term_to_add_eV": {"r²SCAN+rVV10": 0.01}}, {"quantity": "reaction energy", "definition": "The energy of the path's end less that of the reactants apart. It's negative where the step releases energy. The product is the minimum in which this path ends, and may not be the lowest.", "eV": {"r²SCAN+rVV10": -3.19, "HSE06-D3(BJ)": -3.25, "rev-vdW-DF2": -3.07, "RPBE": -2.32}, "agreement": "The slab's 3 methods with dispersion agree on the sign, and span 0.18 eV, or 6% of r²SCAN+rVV10's value. RPBE, without dispersion, has the same sign as r²SCAN+rVV10.", "zero_point_term_to_add_eV": {"r²SCAN+rVV10": 0.0}}], "notes": ["A separate search over sites and conformers found no product of this equation alone that lies more than 0.05 eV below this path's.", "No rate is given, since the barrier or the vibrations that were calculated don't support one."], "states": {"about": "All of these are r²SCAN+rVV10's, unless a key names another method. An atom's number is its place in the cell, and a bonded neighbour is any atom within about 1.3 times the sum of the covalent radii, which at a saddle can be a mere contact. Energies count from the surface before the step, with any arriving gas far away. An imaginary wavenumber is from DFT's curvature along a direction that the optimiser's model gave, so its size is roughly a lower limit. A slab's gap and edges are those of the whole thin slab at its k-points, surface states and underside included, so they aren't the material's own. Those points omit Γ, so they can overstate even the slab's gap, and serve only to compare states. Where a molecule has no bound empty level, its LUMO is a state of its box. The dipole is the whole cell's, and is positive where its positive end is on top. Bader's charges are from VASP's smooth valence density, in basins that critic2 found, and in tests lay up to 0.23 e from those of our DFT code (about 6% of Si's, and 10% of H's). ", "in_order": [{"state": "the surface before the step", "is": "a minimum", "bonded_neighbours_Å": {"Ga49": "Br63 2.30, Br61 2.32, Sb55 2.72, Sb59 2.73", "Sb56": "Ga50 2.62, Ga52 2.62, Ga39 2.69"}, "bader_charges_e": {"Ga49": 0.97, "Sb56": -0.21}, "gap_eV": {"r²SCAN+rVV10": 1.28, "HSE06-D3(BJ)": 1.61}, "band_edges_from_the_vacuum_eV": {"r²SCAN+rVV10": {"highest_filled": -5.72, "lowest_empty": -4.45}, "HSE06-D3(BJ)": {"highest_filled": -5.87, "lowest_empty": -4.25}}, "dipole_e_Å": -0.5}, {"state": "the arriving gas", "is": "a molecule of Br₂", "lengths_Å": {"Br65–Br66": 2.29}, "bonded_neighbours_Å": {"Br65": "Br66 2.29", "Br66": "Br65 2.29"}, "bader_charges_e": {"Br65": 0.0, "Br66": 0.0}, "homo_lumo_gap_eV": {"r²SCAN+rVV10": 2.64, "HSE06-D3(BJ)": 3.7}}, {"state": "the adsorbed complex", "is": "a minimum off the path, the lowest that was found with the gas whole, which may lie at another site", "energy_eV": -0.22, "lengths_Å": {"Br65–Br66": 2.31, "Br66–Br63": 3.15, "Br66–Br62": 3.73}, "bonded_neighbours_Å": {"Br62": "Sb55 2.57", "Br63": "Ga49 2.33", "Br65": "Br66 2.31", "Br66": "Br65 2.31"}, "bader_charges_e": {"Br62": -0.47, "Br63": -0.46, "Br65": -0.06, "Br66": 0.0, "sum over the atoms from the gas": -0.06}, "gap_eV": {"r²SCAN+rVV10": 1.26, "HSE06-D3(BJ)": 1.6}, "dipole_e_Å": -0.72}, {"state": "the path's start", "is": "a minimum", "energy_eV": -3.26, "lengths_Å": {"Ga49–Br65": 4.65, "Br65–Br66": 3.75, "Sb56–Br66": 5.0}, "bonded_neighbours_Å": {"Ga49": "Br63 2.30, Br61 2.32, Sb55 2.70, Sb59 2.76", "Sb56": "Ga52 2.61, Ga50 2.61, Ga39 2.71", "Br65": "Ga51 2.34", "Br66": "Sb58 2.52"}, "bader_charges_e": {"Ga49": 0.95, "Sb56": -0.11, "Br65": -0.53, "Br66": -0.44, "sum over the atoms from the gas": -0.97}, "gap_eV": {"r²SCAN+rVV10": 1.19, "HSE06-D3(BJ)": 1.51}, "dipole_e_Å": -0.71, "other_bonds_since_the_reactants": "Ga51–Br65, Ga52–Br62, Ga54–Br64 and Sb58–Br66 formed"}, {"state": "the saddle", "is": "a saddle", "energy_eV": -2.99, "lengths_Å": {"Ga49–Br65": 3.22, "Br65–Br66": 3.86, "Sb56–Br66": 4.65}, "angles_deg": {"Br66–Br65–Ga49": 161}, "bonded_neighbours_Å": {"Ga49": "Br63 2.28, Br61 2.31, Sb55 2.65", "Sb56": "Ga52 2.60, Ga50 2.61, Ga39 2.72", "Br65": "Ga51 2.41", "Br66": "Sb58 2.53"}, "bader_charges_e": {"Ga49": 1.01, "Sb56": -0.12, "Br65": -0.54, "Br66": -0.45, "sum over the atoms from the gas": -0.99}, "gap_eV": {"r²SCAN+rVV10": 1.21, "HSE06-D3(BJ)": 1.54}, "dipole_e_Å": -0.6, "other_bonds_since_the_reactants": "Ga51–Br65, Ga54–Br64 and Sb58–Br66 formed, and Ga49–Sb59 parted"}, {"state": "the path's end", "is": "a minimum", "energy_eV": -3.19, "lengths_Å": {"Ga49–Br65": 2.49, "Br65–Br66": 3.8, "Sb56–Br66": 4.73}, "bonded_neighbours_Å": {"Ga49": "Br63 2.28, Br61 2.32, Br65 2.49, Sb55 2.70", "Sb56": "Ga52 2.60, Ga50 2.61, Ga39 2.72", "Br65": "Ga49 2.49, Ga51 2.59", "Br66": "Sb58 2.54"}, "bader_charges_e": {"Ga49": 1.14, "Sb56": -0.13, "Br65": -0.5, "Br66": -0.46, "sum over the atoms from the gas": -0.96}, "gap_eV": {"r²SCAN+rVV10": 1.23, "HSE06-D3(BJ)": 1.56}, "dipole_e_Å": -0.56, "other_bonds_since_the_reactants": "Ga51–Br65, Ga54–Br64 and Sb58–Br66 formed, and Ga49–Sb59 parted"}]}, "structures": {"about": "Positions in Å of the reacting groups and the atoms that hold them, with the vacuum along +z. The minima and saddles are r²SCAN+rVV10's. The slab is periodic in its plane, so two bonded atoms may be printed a cell apart.", "the path's start": "Ga39 6.38 0.02 12.94; Ga49 4.32 4.27 16.34; Ga50 4.33 -2.61 14.52; Ga51 8.73 3.13 14.95; Ga52 8.27 -3.05 14.61; Sb55 6.51 4.71 14.82; Sb56 6.45 -1.31 15.31; Sb58 10.84 -2.04 14.81; Sb59 2.05 4.77 14.85; Br61 4.09 2.05 16.98; Br63 4.24 5.78 18.08; Br65 8.31 1.96 16.93; Br66 11.16 -0.46 16.75", "the saddle": "Ga39 6.38 0.03 12.93; Ga49 5.07 3.68 16.60; Ga50 4.35 -2.60 14.52; Ga51 8.80 3.14 14.91; Ga52 8.33 -2.96 14.51; Sb55 6.60 4.69 14.69; Sb56 6.48 -1.31 15.30; Sb58 10.87 -2.00 14.79; Sb59 2.26 4.69 14.97; Br61 4.12 1.58 16.81; Br63 4.73 4.99 18.44; Br65 7.93 2.25 16.97; Br66 10.81 -0.29 16.66", "the path's end": "Ga39 6.37 0.02 12.93; Ga49 5.81 3.33 16.99; Ga50 4.34 -2.61 14.51; Ga51 8.77 3.28 14.73; Ga52 8.32 -3.00 14.55; Sb55 6.50 4.68 14.75; Sb56 6.48 -1.32 15.29; Sb58 10.86 -2.01 14.80; Sb59 2.25 4.73 15.00; Br61 4.23 1.64 16.87; Br63 5.60 4.63 18.85; Br65 8.04 2.20 16.97; Br66 10.88 -0.31 16.68"}, "notes_on_the_results": {"doubts": ["At the path's start Br65–Br66 parted already. No saddle was located for that, and one may lie higher.", "By the path's start, Ga54–Br64 formed too. The search didn't ask for that, and the energies include it.", "One of the potential's lowest adsorbed complexes reacted as DFT relaxed it, by this step or another, so there may be a way with no barrier."]}, "run_times": ["search for the lowest product with the learned potential PET-MAD and D3(BJ), 3 runs (62 to 66 atoms): 124 to 186 s each on 16 vCPUs (AMD EPYC).", "r²SCAN+rVV10 relaxation in VASP, with the learned potential PET-MAD choosing the steps, 9 runs (60 to 66 atoms): 684 to 24,839 s each on 32 vCPUs (AMD EPYC, Intel Xeon).", "r²SCAN+rVV10 single point in VASP, after a rough start in RPBE, 11 runs (60 to 66 atoms): 1,415 to 4,774 s each on 32 vCPUs (AMD EPYC, Intel Xeon).", "r²SCAN+rVV10 relaxation of a molecule in VASP, with the learned potential PET-MAD choosing the steps (2 atoms): 223 s on 8 vCPUs (AMD EPYC).", "r²SCAN+rVV10 single point of a molecule in VASP, after a rough start in RPBE (2 atoms): 199 s on 8 vCPUs (AMD EPYC).", "relaxations with the learned potential PET-MAD and D3(BJ) (64 atoms): 62 s on 8 vCPUs (Intel Xeon).", "search for the step's paths with the learned potential PET-MAD and D3(BJ) (66 atoms): 1,666 s on 16 vCPUs (AMD EPYC).", "starts for a second search with the learned potential PET-MAD and D3(BJ) (66 atoms): 182 s on 8 vCPUs (AMD EPYC).", "searches for saddles and their ends with a learned potential, and not DFT (66 atoms): 18 s on one shared H100.", "single points on a second search's paths with the learned potential PET-MAD and D3(BJ) (66 atoms): 56 s on 4 vCPUs (AMD EPYC).", "r²SCAN+rVV10 search for saddles and their ends in VASP, with the learned potential PET-MAD choosing the steps, 3 runs (66 atoms): 11,206 to 33,053 s each on 32 vCPUs (AMD EPYC).", "rev-vdW-DF2 single point of a molecule in VASP, after a rough start in RPBE (2 atoms): 129 s on 8 vCPUs (Intel Xeon).", "RPBE single point of a molecule in VASP, after a rough start in RPBE (2 atoms): 41 s on 8 vCPUs (AMD EPYC).", "HSE06-D3(BJ) single point of a molecule in VASP, after a rough start in RPBE (2 atoms): 54 s on 8 vCPUs (Intel Xeon).", "rev-vdW-DF2 single point in VASP, after a rough start in RPBE, 5 runs (64 to 66 atoms): 771 to 1,176 s each on 32 vCPUs (AMD EPYC, Intel Xeon).", "RPBE single point in VASP, after a rough start in RPBE, 5 runs (64 to 66 atoms): 564 to 1,393 s each on 32 vCPUs (AMD EPYC, Intel Xeon).", "HSE06-D3(BJ) single point in VASP, after a rough start in RPBE, 5 runs (64 to 66 atoms): 10,112 to 15,851 s each on 32 vCPUs (AMD EPYC).", "r²SCAN+rVV10 force constants by finite differences in VASP, 5 runs (64 to 66 atoms): 8,300 to 23,692 s each on 32 vCPUs (AMD EPYC).", "r²SCAN+rVV10 force constants by finite differences in VASP (2 atoms): 281 s on 8 vCPUs (AMD EPYC)."]}